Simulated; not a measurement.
{"formula": "UO2", "space_group": "Fm-3m", "property": "the elastic constants, and the bulk, shear and Young's moduli, in a hybrid", "method": {"name": "small strains in a hybrid, starting from the crystal as relaxed in HSEsol", "program": "dft", "run_in": "HSEsol", "as_run": ["The DFT code strained the relaxed crystal in HSEsol. Its stresses aren't corrected for its coarse k-mesh, since we make no such correction for a magnetic insulator."], "in_general": "The crystal is strained slightly along each independent direction, in the hybrid that relaxed it and its own magnetic order. Each cell's atoms are relaxed on a coarse k-mesh, and r²SCAN's change of stress on a fine one corrects for that, except in a magnetic or correlated insulator, or where a strain nearly closes r²SCAN's gap. The moduli are Hill's means at 0 K. The DFT code relaxes the crystal and each strained cell's atoms, and gives the stresses. Our own scripts combine them and fit the constants."}, "notes": ["The DFT code strained the relaxed crystal in HSEsol. Its stresses aren't corrected for its coarse k-mesh, since we make no such correction for a magnetic insulator."], "structure": {"cell": {"a": 5.418}, "sites": [["U", "4a", 0, 0, 0], ["O", "8c", 0.25, 0.25, 0.25]], "relaxed_in": "HSEsol", "starting_structure": "a measured one from the Crystallography Open Database"}, "values": {"bulk_modulus_in_GPa": 223, "shear_modulus_in_GPa": 98, "Young's_modulus_in_GPa": 257}, "notes_on_the_results": {"notes": ["Elastic constants in GPa (atoms relaxed under strains of about 1%, averaged over magnetic domains): C₁₁ = 411, C₁₂ = 129, C₄₄ = 76.7.", "A polycrystal, by Hill's mean: bulk modulus 223 GPa, shear modulus 98.1 GPa, Young's modulus 257 GPa, Poisson's ratio 0.31."]}, "run_times": {"this_calculation": ["HSEsol relaxation in a fixed cell for the elastic constants, 9 runs (6 atoms, 108 k-points, spin-polarised): from 2.8 min to 31 min (both of those: 3 steps) on 16 vCPUs (AMD EPYC), summing to 99 min."]}}